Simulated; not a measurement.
{"formula": "Cd2OSe", "space_group": "I-42d", "property": "point defect", "of": {"defect": "Ce on Cd's site"}, "method": {"name": "r²SCAN supercell at one k-point, searched from several starting structures in PBEsol, relaxed in VASP, given its energies by single points in our DFT code, corrected for its size, and set against HSE06's band edges", "program": "VASP 6.6.1 for the supercells' structures, with our DFT code for their energies, our DFT code for the band edges and the permittivity, and pydefect 0.10.1 for the correction", "known_error": "Levels of a 4f shell weren't checked against measurement, but in r²SCAN Eu's lay 1.1 and 2.9 eV nearer the valence band, in two crystals, than an empirical model of spectra puts them; formation energies were 0.5 eV off for Schottky and Frenkel pairs, nearly all in halides, and a like calculation of neutral oxygen vacancies was 0.8 eV off. All those tests but the oxygen vacancies' had VASP's energies for the supercells, and not our DFT code's. The cells weren't relaxed again in our DFT code, which would usually change the energies only slightly. A capture's relaxation and emission peak are more sensitive to that."}, "notes": ["Those differ slightly, which adds to the error of any difference between the runs, and can by itself fail a check.", "Charges from +2 to −2 were calculated, in a supercell of 48 atoms whose images lie 10.4 Å apart. There, at one mean-value k-point, away from Γ, VASP relaxed 19 defect structures with PBEsol, and then, with r²SCAN, the best at each charge that the defect held. A relaxation stops, often at its first step in the second functional, once it is predicted to gain under 4 meV more in the first or 8 meV in the second, and that gain is counted. One that runs out of steps may have up to 50 meV left. The size correction (after Kumagai and Oba) uses a static permittivity of 12.2 to 12.7 by axis, from our DFT code's perturbation theory with r²SCAN. That functional gives this crystal a direct gap of only 0.29 eV, so the permittivity is a rough one, from a coarse k-mesh that avoids the points of high symmetry.", "Where Ce has a partly filled d or f shell, its levels are less sure, since r²SCAN misplaces such a shell. Spin–orbit coupling is left out, though it is strong in the f shell of Ce.", "Only the nearest neighbours are listed, so longer bonds may be left out.", "The remaining notes are on the crystal's structure and ground state.", "The gap of an oxide of Zn, Cd, In or tetravalent Sn in r²SCAN is often half the real one."], "caution": "Some of these results are doubtful; see the notes after them.", "values": {"host_band_gap_eV": 0.84, "stable_charges": [2, 1, 0], "further_charges_may_be_stable": true, "transition_levels": [{"charges": "+2/+1", "above_valence_band_eV": 0.43, "below_conduction_band_eV": 0.41, "kind": "electron localised at the defect"}, {"charges": "+1/0", "above_valence_band_eV": null, "below_conduction_band_eV": null}], "formation_energy_with_fermi_level_at_valence_band_top_eV": {"+2": -0.07, "+1": 0.36, "0": null}, "formation_energy_with_fermi_level_in_mid_gap_eV": 0.77, "growth_for_these_energies": {"favours_the_defect": "most", "chemical_potentials_from_elements_at_0_K_eV": {"Ce": -6.13, "Cd": 0.0}, "in_equilibrium_with": ["the phases into which the crystal would decompose, in its place", "elemental Cd", "solid CdO from the Materials Project", "solid CeO₂ from the Materials Project"]}, "unpaired_electrons": {"+2": 0, "+1": 1}, "capture_of_a_carrier": {"charge_before": 1, "captures": "hole", "zero_phonon_line_eV": 0.43, "relaxation_energy_eV": 0.26, "mean_phonon_energy_meV": 43, "huang_rhys_factor": 5.9, "classical_barrier_to_nonradiative_capture_eV": 0.03, "emission_peak_if_radiative_eV": null, "emission_width_at_300_K_eV": null}}, "structure": {"cell": {"a": 5.609, "c": 10.962}, "sites": [["Cd", "8d", 0.1815, 0.25, 0.125], ["O", "4a", 0, 0, 0], ["Se", "4b", 0, 0, 0.5]], "relaxed_in": "r²SCAN", "starting_structure": "a calculated one from the Alexandria database"}, "ground_state": {"method": "r²SCAN", "program": "our DFT code", "energy_above_hull_meV_per_atom": 84, "magnetic_order": "none"}, "notes_on_the_results": {"notes": ["Aligned by the mean electrostatic potential, HSE06's valence-band top lies 0.36 eV below r²SCAN's, and its conduction-band bottom 0.19 eV above r²SCAN's, whose gap is 0.28 eV with the supercell's settings. Unless it is said below, a deep level stays put while those edges move, so its depth changes by that edge's shift.", "The formation energies and levels are from single points in our DFT code with r²SCAN, at the same k-point, on the structures that VASP relaxed: the perfect cell's and the defect's at charges of +2, +1 and 0, and also as the trapped electron distorts it. The elements' energies are our DFT code's too, as the chemical potentials are. The structures, the spins, the orbitals that decide which states count, the band masses and the relaxation that follows a capture are VASP's. So are r²SCAN's own gap and band edges above.", "At the level (+2/+1) the electron is localised on a single Ce (one with 2 O and 4 Se neighbours). Its energy is taken from the orbital that it fills, in the distorted cell with that orbital empty, since r²SCAN would spread it out, and moves with the conduction-band bottom from r²SCAN to HSE06. The level (+1/0) isn't given: a further electron may well be held like the one before it, but this method can't show how deeply. It isn't known whether the defect can turn negative.", "At a charge of +2, it has 2 O at 2.05 Å and 2 Se at 2.90 Å, where Cd had 2 O at 2.21 Å and 2 Se at 2.65 Å, and lies 0.6 Å off the site. At a charge of +1 the defect has the localised electron. 97% of its orbital is on one Ce. The Ce's 2 bonds to O, of 2.05 Å, lengthen by 0.07 Å, and its 4 bonds to Se, of 2.89 to 3.80 Å, lengthen by between 0.03 and 0.09 Å.", "These energies put the crystal 84 meV per atom above its competing phases of other formulas, so it is taken as level with them, which narrows the chemical potentials' range or fixes them.", "At a charge of +1 the defect can capture a hole from the valence-band top, which frees 0.43 eV. The atoms then move, by 2.5 amu^½ Å in mass-weighted distance, and give 0.26 eV to phonons, so the emission peaks at 0.17 eV. Of that relaxation, 0.14 eV is the correction for the cell's size, mostly for the ions' polarisation beyond it. The motion and its forces are only those within the cell. By the forces that set off that motion, the phonons' mean energy is 43 meV, and so the Huang–Rhys factor is 5.9. That makes the band 0.25 eV wide at half its height in the cold, and 0.30 eV at 300 K. The two states' parabolas cross 0.03 eV up, which is the classical barrier to capture without light. Any error in HSE06's gap passes into these energies. Stiff modes rule the phonons' mean energy, so the Huang–Rhys factor is a lower bound. This isn't the light of a transition within Ce's own d or f shells, which wasn't calculated. By these energies so much of what the capture frees goes to phonons that it would hardly give light, so its peak and width are only for information. In our tests in GaN, this method's emission peaks were 0.15 to 0.9 eV too low.", "These further numbers aren't settled. A state at a charge of 0 isn't counted, since this method can't put a further, loosely held electron on the same footing as the trapped first one. If it is counted, then by r²SCAN's own states, at +2, +1 and 0, without the trapped one, (+1/0) lies 1.60 eV inside the conduction band. A carrier in a wide orbital is counted from its band edge there, and moves with it from r²SCAN to HSE06. The energy of so spread an electron depends on the cell. At its one k-point, the perfect crystal's lowest empty level lies 1.25 eV above the conduction-band bottom.", "These numbers aren't settled, and are only for information. With the Fermi level at the valence-band top, the formation energy came out at 1.19 eV or less at a charge of 0. A bound isn't a run's energy, but that of the next charge with a weakly bound carrier added.", "O₂ is taken as no richer than at 1000 K and 1 bar, and all else is at 0 K. With the Fermi level less than 0.03 eV above the valence-band top its energy is below zero, so it would form until it had pushed the Fermi level back. No growth is in equilibrium with so unstable a crystal. Its own atoms' chemical potentials are on average 0.08 eV higher than those that are used, and one element's may be many times that, which would shift the formation energies, but not the levels."]}, "run_times": {"this_property": ["Our DFT code, r²SCAN single point (8 atoms, 75 k-points): 8 s on 4 vCPUs (Intel Xeon Platinum 8375C).", "Our DFT code, HSE06 single point (8 atoms, 5×5×5 k-mesh): 34 s on 16 vCPUs (AMD EPYC).", "Our DFT code, HSE06 single point with band energies (8 atoms, 5×5×5 k-mesh, bands at 3 k-points): 47 s on 16 vCPUs (AMD EPYC).", "Our DFT code, r²SCAN single point with band energies (8 atoms, 5×5×5 k-mesh, bands at 4 k-points): 7 s on 4 vCPUs (AMD EPYC).", "Our DFT code, r²SCAN DFPT permittivity and Born charges with their ground state (8 atoms, 75 k-points): 7.1 min on 4 vCPUs (Intel Xeon 6975P-C).", "Our DFT code, r²SCAN DFPT Γ-point phonons with their ground state (8 atoms, 75 k-points): 57 min on 4 vCPUs (Intel Xeon Platinum 8375C).", "pydefect, finite-size charge corrections, 22 runs: 2 to 3 s each on 4 vCPUs, summing to 48 s.", "Our DFT code, r²SCAN single point, 5 runs (48 atoms, 1 k-point): from 43 s to 6.6 min (spin-polarised, charged cell) on 4 vCPUs (Intel Xeon), summing to 13 min.", "Our DFT code, r²SCAN single point with band energies (8 atoms, 5×5×5 k-mesh, bands at 16 k-points): 13 s on 4 vCPUs (Intel Xeon).", "Its runs, timed or not, include those on the perfect crystal, and any on an element, but not those behind its hull of competing phases."]}}